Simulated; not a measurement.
{"title": "The residual resistivity of amorphous Mo35Al65", "composition, at.%": {"Mo": 35.0, "Al": 65.0}, "series": ["The residual resistivity of amorphous Mo–Al"], "method": "The Kubo–Greenwood formula, summed by our own script on the levels and velocities of plane-wave PAW DFT in VASP 6.6.1, in r²SCAN, PBEsol and LDA, all on structures that PBEsol relaxed at 400 eV on 2×2×2 k-points. Each method has one self-consistent run on each cell, on 8 other inequivalent k-points, at 400 eV, with a Gaussian smearing of 0.1 eV and the PBE PAW datasets Al and Mo. The runs have no spin, and no moments were tried. A periodic cell conducts perfectly by itself, so each one's conductivity, as a mean over directions, was summed with an added scattering rate η of 0.1 to 0.5 eV (a Lorentzian's half width), and fitted to 1/(ρ + aη) + cη. The result is the cells' mean ρ, and the extrapolation is our own. The atoms are at rest, so it leaves out phonons, as well as grain boundaries, surfaces, spin–orbit coupling and localisation beyond the cell.", "structures found by": "Three glasses of 140 atoms in a cube were quenched on the learned potential PET-MAD-XS, which has no spin, with every mass set to 40 u. Each random packing was held at 4200 K for 4 ps, cooled to 1260 K at a fixed volume, in 20 ps, and then further at zero pressure. The learned potential PET-MAD relaxed its atoms, and PBEsol then relaxed those and its volume. That is a far faster quench than any real one, and a deposited film may be less dense, differently ordered, partly crystalline or of several phases.", "our tests": "We haven't tested the size of the glass's cell, or the speed of its quench.", "lab check": "This method missed its lab check on glasses. r²SCAN (or PBEsol, for one with moments) was off by a factor of 1.5 on average, where our limit for passing is 1.35, against the measured resistivities of 14 amorphous alloys of transition metals with Si, Al or N. It was too low for 12 of them, and sevenfold too low for the richest in Si. It also put two of Ti with Si in the wrong order, among three pairs that differ only in composition. All were of two elements, only one had N, and none had Cu, Ru, Rh, Ir, B, C, O or two transition metals.", "results": {"r²SCAN": {"the residual resistivity, in µΩ·cm": 258, "the same from each cell alone, µΩ·cm": [273, 272, 228], "the same from η of 0.2 to 0.6 eV, µΩ·cm": 251, "states at the Fermi level, per eV and atom": 0.44}, "PBEsol": {"the residual resistivity, in µΩ·cm": 242, "the same from each cell alone, µΩ·cm": [254, 253, 218], "the same from η of 0.2 to 0.6 eV, µΩ·cm": 235, "states at the Fermi level, per eV and atom": 0.49}, "LDA": {"the residual resistivity, in µΩ·cm": 240, "the same from each cell alone, µΩ·cm": [253, 250, 217], "the same from η of 0.2 to 0.6 eV, µΩ·cm": 233, "states at the Fermi level, per eV and atom": 0.49}}, "the methods' range, as % of their mean": 7, "each element's rough share of the states at the Fermi level within the atoms' spheres, in r²SCAN, %": {"Mo": 90, "Al": 10}, "the relaxed cells, in PBEsol": {"density, g/cm³": 5.46, "shortest and typical distance from an atom of the first element to the nearest of the second, Å": {"Mo–Mo": [2.43, 2.6], "Mo–Al": [2.5, 2.59], "Al–Al": [2.4, 2.61]}}, "the first cell": {"vectors, Å": [[12.976, 0.0, 0.0], [0.0, 12.976, 0.0], [0.0, 0.0, 12.976]], "atoms, Å": [["Al", 1.0, 12.64, 7.12], ["Al", 1.48, 2.29, 7.0], ["Al", 5.56, 9.57, 6.3], ["Al", 10.97, 1.02, 3.31], ["Al", 5.41, 0.37, 6.57], ["Al", 11.71, 8.06, 2.24], ["Al", 12.2, 8.93, 11.07], ["Al", 0.57, 12.94, 12.95], ["Al", 3.31, 2.11, 10.38], ["Al", 5.56, 9.49, 12.84], ["Al", 6.55, 8.05, 1.81], ["Al", 6.98, 11.16, 10.92], ["Al", 10.18, 11.24, 2.11], ["Al", 8.25, 3.31, 10.11], ["Al", 10.48, 3.74, 7.67], ["Al", 10.08, 7.08, 11.62], ["Al", 9.47, 4.44, 12.32], ["Al", 3.29, 8.07, 11.03], ["Al", 7.89, 6.74, 3.73], ["Al", 8.32, 7.54, 9.69], ["Al", 2.63, 3.97, 8.58], ["Al", 1.34, 8.64, 12.77], ["Al", 0.64, 3.13, 10.5], ["Al", 4.71, 5.71, 2.17], ["Al", 9.02, 4.71, 2.68], ["Al", 4.97, 0.22, 10.18], ["Al", 0.13, 12.59, 2.58], ["Al", 9.26, 8.93, 3.2], ["Al", 9.09, 11.95, 12.56], ["Al", 5.92, 2.21, 8.46], ["Al", 11.77, 12.42, 5.47], ["Al", 6.25, 7.62, 7.87], ["Al", 11.99, 2.59, 12.5], ["Al", 0.18, 1.52, 4.61], ["Al", 11.59, 11.27, 11.88], ["Al", 7.08, 0.55, 0.11], ["Al", 5.08, 11.81, 4.42], ["Al", 9.52, 1.42, 8.78], ["Al", 6.8, 12.06, 2.52], ["Al", 12.88, 7.91, 4.98], ["Al", 11.55, 5.2, 1.73], ["Al", 2.71, 11.95, 2.99], ["Al", 5.09, 11.94, 0.15], ["Al", 1.17, 0.56, 9.78], ["Al", 10.14, 2.72, 1.46], ["Al", 1.25, 11.04, 5.02], ["Al", 7.21, 4.98, 8.48], ["Al", 2.38, 7.07, 4.25], ["Al", 4.63, 0.58, 2.16], ["Al", 10.62, 8.23, 6.21], ["Al", 1.03, 9.5, 8.99], ["Al", 2.56, 6.75, 8.48], ["Al", 9.1, 4.52, 5.34], ["Al", 6.86, 9.8, 3.86], ["Al", 12.26, 11.7, 8.97], ["Al", 5.19, 6.85, 12.49], ["Al", 2.98, 4.63, 11.14], ["Al", 2.23, 4.3, 2.08], ["Al", 11.79, 10.18, 3.94], ["Al", 2.98, 0.77, 5.06], ["Al", 2.92, 12.9, 11.95], ["Al", 3.59, 9.51, 4.4], ["Al", 2.6, 10.73, 0.61], ["Al", 4.37, 2.83, 3.53], ["Al", 8.86, 12.67, 4.38], ["Al", 0.19, 5.36, 4.15], ["Al", 1.08, 6.81, 1.96], ["Al", 4.15, 5.08, 4.84], ["Al", 7.12, 3.06, 12.38], ["Al", 4.15, 10.58, 10.96], ["Al", 12.61, 3.6, 6.14], ["Al", 6.59, 3.23, 6.07], ["Al", 7.47, 12.63, 8.43], ["Al", 8.96, 6.45, 7.18], ["Al", 10.4, 9.87, 8.37], ["Al", 8.05, 1.17, 6.36], ["Al", 0.21, 7.43, 7.5], ["Al", 7.74, 8.1, 12.36], ["Al", 4.98, 6.33, 9.81], ["Al", 3.64, 8.07, 1.74], ["Al", 1.01, 6.56, 10.76], ["Al", 10.37, 9.25, 0.26], ["Al", 11.15, 7.31, 9.01], ["Al", 7.73, 9.9, 8.34], ["Al", 11.86, 5.26, 11.02], ["Al", 3.43, 11.32, 6.64], ["Al", 4.79, 4.21, 0.05], ["Al", 2.7, 11.57, 9.16], ["Al", 6.67, 2.55, 1.9], ["Al", 1.47, 9.47, 2.8], ["Al", 2.22, 2.48, 12.97], ["Mo", 5.32, 7.49, 4.06], ["Mo", 5.52, 3.81, 10.43], ["Mo", 8.69, 2.34, 3.83], ["Mo", 9.51, 10.45, 5.58], ["Mo", 4.74, 5.08, 7.54], ["Mo", 9.64, 12.08, 9.95], ["Mo", 9.29, 9.79, 10.82], ["Mo", 12.69, 10.38, 1.16], ["Mo", 6.4, 1.18, 4.24], ["Mo", 7.96, 8.47, 5.81], ["Mo", 9.89, 12.27, 7.26], ["Mo", 6.01, 8.65, 10.36], ["Mo", 12.87, 2.6, 1.95], ["Mo", 4.78, 1.61, 12.58], ["Mo", 1.85, 5.34, 6.35], ["Mo", 11.2, 0.38, 0.76], ["Mo", 11.71, 0.6, 10.76], ["Mo", 9.48, 1.63, 11.93], ["Mo", 8.82, 0.55, 1.91], ["Mo", 12.4, 10.19, 6.66], ["Mo", 9.7, 5.35, 9.55], ["Mo", 0.61, 4.65, 12.96], ["Mo", 7.37, 0.95, 10.61], ["Mo", 7.91, 10.17, 1.07], ["Mo", 3.96, 9.12, 8.52], ["Mo", 2.06, 8.89, 6.5], ["Mo", 12.11, 1.56, 7.96], ["Mo", 4.75, 10.32, 2.22], ["Mo", 11.49, 5.83, 6.39], ["Mo", 5.28, 11.17, 8.54], ["Mo", 12.38, 6.98, 12.95], ["Mo", 3.99, 2.84, 6.41], ["Mo", 6.62, 5.83, 5.9], ["Mo", 10.94, 3.04, 10.16], ["Mo", 10.55, 1.77, 5.94], ["Mo", 7.22, 11.54, 6.09], ["Mo", 11.22, 3.61, 3.87], ["Mo", 9.28, 6.95, 1.29], ["Mo", 1.26, 10.99, 11.27], ["Mo", 3.35, 0.82, 7.98], ["Mo", 4.07, 7.39, 6.23], ["Mo", 10.59, 6.5, 4.07], ["Mo", 2.66, 6.24, 0.09], ["Mo", 7.18, 5.57, 0.92], ["Mo", 7.14, 5.55, 11.29], ["Mo", 2.16, 1.54, 2.48], ["Mo", 12.96, 4.87, 8.55], ["Mo", 1.96, 3.37, 4.55], ["Mo", 6.56, 4.4, 3.75]]}, "run_times": ["melting and quenching, on the learned potential PET-MAD-XS, 3 runs (140 atoms): 1,334 to 1,423 s each on 4 vCPUs (AMD EPYC).", "relaxations with the learned potential PET-MAD, and not DFT, 3 runs (140 atoms): 28 to 83 s each on 4 vCPUs (Intel Xeon).", "PBEsol relaxation, in VASP, 5 runs (140 atoms): 657 to 1,536 s each on 32 vCPUs (AMD EPYC, Intel Xeon).", "r²SCAN single point with optical matrix elements, in VASP, 3 runs (140 atoms): 527 to 1,017 s each on 32 vCPUs (AMD EPYC, Intel Xeon).", "PBEsol single point with optical matrix elements, in VASP, 3 runs (140 atoms): 461 to 572 s each on 32 vCPUs (AMD EPYC).", "LDA single point with optical matrix elements, in VASP, 3 runs (140 atoms): 416 to 707 s each on 32 vCPUs (AMD EPYC, Intel Xeon)."]}